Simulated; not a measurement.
{"title": "HF breaking the Ge–Ge back bond of (*Ge)(*Si)(*SiH)GeH, on Si₀.₅Ge₀.₅(100)-(2×1), with one H on each dimer atom, at site 5", "sort": "cleavage of a back bond", "process": "chemical etching, by neutral molecules or atoms in a vacuum, with no ions, light or solvent", "equation": "(*Ge)(*Si)(*SiH)GeH + HF(g) → (*Si)(*SiH)GeHF + *GeH", "notation": "A star marks an atom that is bound to the rest of the solid, a dot a dangling bond, and (g) one molecule or atom in the gas.", "surface": "Si₀.₅Ge₀.₅(100)-(2×1), with one H on each dimer atom.", "molecules": ["HF, hydrogen fluoride"], "series": [{"series": "A molecule breaks one of a surface atom's bonds (the proton's relay: none; the surface: Si₀.₅Ge₀.₅(100)-(2×1), with one H on each dimer atom; the site: 5; the bond: to *Ge (a back bond); the atom's end groups: H; the atom's bonds to the solid: 3)", "what_changes": "the etchant", "here": "HF"}, {"series": "A molecule breaks one of a surface atom's bonds (the etchant: HF; the proton's relay: none; the surface: Si₀.₅Ge₀.₅(100)-(2×1), with one H on each dimer atom; the site: 5; the atom's end groups: H; the atom's bonds to the solid: 3; the kind of bond: one to the solid)", "what_changes": "the bond", "here": "to *Ge (a back bond)"}, {"series": "A molecule breaks one of a surface atom's bonds (the etchant: HF; the proton's relay: none; the surface: Si₀.₅Ge₀.₅(100)-(2×1), with one H on each dimer atom; the site: 5; the bond: to *Ge (a back bond); the atom's bonds to the solid: 3)", "what_changes": "the atom's end groups", "here": "H"}, {"series": "A molecule breaks one of a surface atom's bonds (the etchant: HF; the proton's relay: none; the atom's end groups: H; the atom's bonds to the solid: 3; the kind of bond: one to the solid)", "what_changes": "the surface and its site, and where an atom has unlike bonds the one that breaks", "here": "Si₀.₅Ge₀.₅(100)-(2×1), with one H on each dimer atom; site 5; (*Ge)(*Si)(*SiH)GeH; bond to *Ge (a back bond)"}], "method": {"slab": "The slab was cut from the bulk crystal, with 7 atomic layers and an H-capped back. The lowest 2 layers and their H are held. For this record DFT relaxed all but the 32 held atoms of the slab's 80 (Ge₂₈Si₂₈H₂₄), in a periodic cell of 11.07 by 11.07 Å at 90° (1.22 nm²) that is 25 Å high. The cell's sides and the held atoms' places were set beforehand, with our DFT code, another plane-wave PAW code.", "dft": "Plane-wave PAW DFT in VASP 6.6.1, with a cutoff of 500 eV, a 2×2 mesh of k-points shifted from Γ by 0.5 and 0.5 of a step, Gaussian smearing of 0.01 eV and a dipole correction. Each gas is one molecule in a box, at the same cutoff. The PAW datasets are VASP's F_GW_new, Ge_GW, Ge_d, H_GW and Si, whose projectors are applied in real space on slabs. Of an element's two, the one with the d shell as valence is for its atoms in the bonds that the search named, those that leave, those bound to N, O or F before the step, and a gas's. Structures were converged on r²SCAN+rVV10's own forces, to 0.03 eV/Å unless a doubt says otherwise, by our optimiser, in which a learned potential only chooses the next point. A few later relaxations took BFGS steps instead. Each energy is then a single point from a fresh start, with its total moment held at a whole number. Where a closed shell on a slab had orbitals that polarise easily, or a narrow gap, a start with opposed moments was tried too, and a triplet if that won, if the gap was narrow or, in r²SCAN+rVV10, if one atom had filled and empty levels close together. A molecule with a small gap was tried at other total moments. Other methods began from r²SCAN+rVV10's moments, and on a slab kept an open shell's total. The lowest state is given, and that search can miss a lower one. The values in HSE06-D3(BJ), rev-vdW-DF2 and RPBE are such single points on r²SCAN+rVV10's structures, and not those methods' own minima or saddles. RPBE has no dispersion term, so can put a state that dispersion binds, as it does a large adsorbed molecule, far too high. Short launches in RPBE start each run, seed its spins, and print the charges of r²SCAN+rVV10's orbitals, which they then hold still. Their energies and forces, of which VASP can warn, aren't used. HSE06's exact exchange is on VASP's coarser grid (PRECFOCK = Fast), which by an estimate puts about 1% of such cases off by 0.02 to 0.05 eV, or over 10% of a small value.", "search": "Paths were searched with the potential PET-MAD (PET-MAD-S 1.6, learned from r²SCAN without spin), with D3(BJ) added. From 1 choice of reacting atoms it relaxed 99 poses with the bonds half made, tried to climb from 5 of them to saddles, and drove the bonds from 10 other starts, and found 9 paths, repeats included. 2 of the lowest paths were then tried in DFT. The record gives one that runs downhill from the gas if there is one, and otherwise the lowest, preferring those without side reactions. Each saddle has a negative curvature in DFT, and was followed down on both sides. A lower path, or another reaction altogether, may exist. Any barrier between the gas and the path's start wasn't searched for in DFT. Beside those counts, a second search from 25 new starts, with another learned potential, offered DFT one further path. The lowest product was also sought by a second search, from new starts.", "clusters": "A value “on a cluster” is the slab's in HSE06-D3(BJ), plus the named method's less HSE06-D3(BJ)'s on H17FGe5Si4, which is cut from each structure around the reacting atoms, with H on its 12 cut bonds. A gas is its own cluster. Those runs are PySCF's, all-electron and scalar-relativistic (X2C), with density fitting and no counterpoise correction. The functionals are in x2c-TZVPPall with added diffuse functions, and the VV10 and rVV10 terms are evaluated on densities that were converged without them. Whatever the cluster leaves out, such as most of a molecule's binding by dispersion, stays the hybrid's. As a test of the cut, the change from r²SCAN+rVV10 to HSE06-D3(BJ) in the barrier differs by 0.00 eV between cluster and slab, or 0% of that value. In six steps of deposition, ωB97M-V's values on a cluster lay a mean 0.07 eV (6%) from its values on the whole slab in our DFT code, mostly binding more, and 0.19 eV (25%) for one adsorption.", "zero_point_terms": "They are harmonic, from the vibrations of 12 atoms at and around the reacting bonds, with all the others held. DFT's are from central differences of 0.03 Å, which soften the turning of an X–H, so that a free H₂'s or HF's reads up to about 200i cm⁻¹. "}, "known_errors": ["Where 17 saddles from the same search were set against experiments, mostly for small molecules on silicon and metals, r²SCAN+rVV10's energy from the gas was off by 0.38 eV on average (70% of their mean size), and too low in 16. Against seven measured activation energies of eliminations from silanes, halodisilanes and germanes in the gas, r²SCAN+rVV10 with zero-point terms was off by 0.18 eV on average (8%), and missed our mark on the changes between like reactions (0.28 eV off, or about 100% of their mean size). On those molecules ωB97M-V (7%) and CCSD(T) (5%) met our marks. The highest step of one atom's removal didn't predict the measured activation energies of eight whole etches of Si and SiO₂, and missed our mark. Three of those, all by halogens or their atoms, had a stage for which no path to a stable product was found, and the other five were off by 0.8 eV on average (about 80%). These checks, and any counts of repeated searches, are from calculations in our DFT code, another code. The quickest 26 of 28 steps that were searched afresh in both codes had the same sort of outcome, though in one a search found only a part of the path. Their r²SCAN+rVV10 barriers and other energies differed by a mean 0.018 eV (under 2%), and by at most 0.05 eV but for two reaction energies (0.13 and 0.28 eV), whose searches probably found different products. The other 2 weren't compared.", "In a random 44 steps with a whole barrier, a harder search from another seed moved that by a mean 0.04 eV (3%), and lowered no highest saddle by over 0.05 eV, but in two it found only a barrier 0.3 or 0.5 eV (5 or 48%) higher. Of eight with a partial or stray path, it lowered one by 1.05 eV (75% of those barriers' mean). Of 11 with no barrier, it gave a saddle in one. ", "Energies are electronic ones, extrapolated to no smearing, with no zero-point, thermal or entropy terms and no spin–orbit coupling. They hold for this slab and coverage, and the slab's size wasn't varied for this case."], "doubts": ["The alloy is one random arrangement, with each layer half Ge and every dimer Si–Ge, whereas Ge gathers at a real face."], "reacting_bonds": {"mechanism_searched": "The reacting Ge atom gains F, and the Ge atom from which it parts gains H.", "site_and_mechanism": "directly", "bonds_to_form": ["Ge54–F81", "Ge46–H82"], "bonds_to_break": ["F81–H82", "Ge54–Ge46"]}, "outcome": "One saddle was found on the path.", "values": [{"quantity": "barrier", "definition": "The energy of the saddle less that of the path's start.", "eV": {"r²SCAN+rVV10": 1.75, "HSE06-D3(BJ)": 1.9, "rev-vdW-DF2": 1.64, "RPBE": 1.73, "ωB97M-V on a cluster": 1.94}, "agreement": "The slab's 3 methods with dispersion span 0.26 eV, or 15% of r²SCAN+rVV10's value.", "zero_point_term_to_add_eV": {"r²SCAN+rVV10": -0.1}}, {"quantity": "saddle's energy from the gas", "definition": "The energy of the saddle less that of the reactants apart. It's negative where the saddle lies below the gas's level.", "eV": {"r²SCAN+rVV10": 1.52, "HSE06-D3(BJ)": 1.71, "rev-vdW-DF2": 1.44, "RPBE": 1.75, "ωB97M-V on a cluster": 1.75}, "agreement": "The slab's 3 methods with dispersion agree on the sign, and span 0.27 eV, or 18% of r²SCAN+rVV10's value. RPBE, without dispersion, has the same sign as r²SCAN+rVV10.", "zero_point_term_to_add_eV": {"r²SCAN+rVV10": -0.06}}, {"quantity": "reverse barrier", "definition": "The energy of the saddle less that of the path's end.", "eV": {"r²SCAN+rVV10": 1.06, "HSE06-D3(BJ)": 1.09, "rev-vdW-DF2": 0.95, "RPBE": 0.96, "ωB97M-V on a cluster": 1.27}, "agreement": "The slab's 3 methods with dispersion span 0.14 eV, or 13% of r²SCAN+rVV10's value.", "zero_point_term_to_add_eV": {"r²SCAN+rVV10": -0.06}}, {"quantity": "adsorption energy", "definition": "The energy of the path's start less that of the reactants apart. It's negative where the gas binds, before it reacts. Only places near the reacting sites were searched.", "eV": {"r²SCAN+rVV10": -0.23, "HSE06-D3(BJ)": -0.19, "rev-vdW-DF2": -0.2, "RPBE": 0.02, "ωB97M-V on a cluster": -0.18}, "agreement": "The slab's 3 methods with dispersion agree on the sign, and span 0.04 eV, or 17% of r²SCAN+rVV10's value.", "zero_point_term_to_add_eV": {"r²SCAN+rVV10": 0.04}}, {"quantity": "reaction energy", "definition": "The energy of the path's end less that of the reactants apart. It's negative where the step releases energy. The product is the minimum in which this path ends, and may not be the lowest.", "eV": {"r²SCAN+rVV10": 0.46, "HSE06-D3(BJ)": 0.61, "rev-vdW-DF2": 0.49, "RPBE": 0.79, "ωB97M-V on a cluster": 0.49}, "agreement": "The slab's 3 methods with dispersion agree on the sign, and span 0.15 eV, or 33% of r²SCAN+rVV10's value. RPBE, without dispersion, has the same sign as r²SCAN+rVV10.", "zero_point_term_to_add_eV": {"r²SCAN+rVV10": 0.01}}, {"quantity": "reaction energy to the lowest product found", "definition": "The same equation's energy, to the lowest product found, which was built from another form of it by exchanging the places of unlike groups on one or two atoms, and relaxed by DFT. No path to that product was calculated. This case's series take this value. Its route or site: directly. In it Ge46 is bonded to H82, Si53, Ge38 and Ge33; Ge54 is bonded to H78, F81, Si55 and Si43; F81 is bonded to Ge54; H82 is bonded to Ge46.", "eV": {"r²SCAN+rVV10": 0.27, "HSE06-D3(BJ)": 0.46, "rev-vdW-DF2": 0.32, "RPBE": 0.67}, "agreement": "The slab's 3 methods with dispersion agree on the sign, and span 0.19 eV, or 70% of r²SCAN+rVV10's value. RPBE, without dispersion, has the same sign as r²SCAN+rVV10."}], "rate_constants": {"about": "log₁₀ of rates in s⁻¹ over one saddle at one site, by harmonic transition-state theory. Each takes its method's energies, and r²SCAN+rVV10's quantum vibrations of the atoms that the zero-point terms cover, with those under 50 cm⁻¹ raised to that. The spread is that of the methods with dispersion. It isn't the whole error, since tunnelling, other paths, anharmonic motion and the other atoms' entropy are left out. None is given where a barrier is too low for the theory, or from a molecule that the method binds by under 3kT. They haven't been checked against measurements, and aren't rates of growth or etching.", "tables": [{"of": "From the gas over the saddle. It's for a free site and an ideal gas at 1 Torr, and holds while adsorbed molecules mostly desorb again. None is given where they would mostly fill the site.", "rates": [{"celsius": 25, "log10_per_second": {"r²SCAN+rVV10": -21.4, "HSE06-D3(BJ)": -24.5, "rev-vdW-DF2": -20.0, "RPBE": -25.2, "ωB97M-V on a cluster": -25.3}, "spread_in_decades": 5.3}, {"celsius": 250, "log10_per_second": {"r²SCAN+rVV10": -10.9, "HSE06-D3(BJ)": -12.6, "rev-vdW-DF2": -10.0, "RPBE": -13.0, "ωB97M-V on a cluster": -13.1}, "spread_in_decades": 3.1}, {"celsius": 600, "log10_per_second": {"r²SCAN+rVV10": -5.2, "HSE06-D3(BJ)": -6.2, "rev-vdW-DF2": -4.7, "RPBE": -6.5, "ωB97M-V on a cluster": -6.5}, "spread_in_decades": 1.8}]}, {"of": "From the path's start over the saddle. The molecule can desorb instead, so this doesn't rank gases by how readily they react.", "rates": [{"celsius": 25, "log10_per_second": {"r²SCAN+rVV10": -16.0, "HSE06-D3(BJ)": -18.4, "rev-vdW-DF2": -14.0, "RPBE": null, "ωB97M-V on a cluster": -19.1}, "spread_in_decades": 5.1}, {"celsius": 250, "log10_per_second": {"r²SCAN+rVV10": -4.0, "HSE06-D3(BJ)": -5.4, "rev-vdW-DF2": -2.9, "RPBE": null, "ωB97M-V on a cluster": -5.8}, "spread_in_decades": 2.9}]}, {"of": "Backwards from the path's end over the saddle.", "rates": [{"celsius": 25, "log10_per_second": {"r²SCAN+rVV10": -4.3, "HSE06-D3(BJ)": -4.8, "rev-vdW-DF2": -2.3, "RPBE": -2.5, "ωB97M-V on a cluster": -7.7}, "spread_in_decades": 5.4}, {"celsius": 250, "log10_per_second": {"r²SCAN+rVV10": 3.1, "HSE06-D3(BJ)": 2.8, "rev-vdW-DF2": 4.3, "RPBE": 4.1, "ωB97M-V on a cluster": 1.1}, "spread_in_decades": 3.2}, {"celsius": 600, "log10_per_second": {"r²SCAN+rVV10": 7.0, "HSE06-D3(BJ)": 6.9, "rev-vdW-DF2": 7.7, "RPBE": 7.6, "ωB97M-V on a cluster": 5.9}, "spread_in_decades": 1.8}]}]}, "states": {"about": "All of these are r²SCAN+rVV10's, unless a key names another method. An atom's number is its place in the cell, and a bonded neighbour is any atom within about 1.3 times the sum of the covalent radii, which at a saddle can be a mere contact. Energies count from the surface before the step, with any arriving gas far away. An imaginary wavenumber is from DFT's curvature along a direction that the optimiser's model gave, so its size is roughly a lower limit. Stiff vibrations are the harmonic ones above 1300 cm⁻¹, of the atoms around the reacting bonds alone. A slab's gap and edges are those of the whole thin slab at its k-points, surface states and underside included, so they aren't the material's own. Those points omit Γ, so they can overstate even the slab's gap, and serve only to compare states. Where a molecule has no bound empty level, its LUMO is a state of its box. The dipole is the whole cell's, and is positive where its positive end is on top. Bader's charges are left out where their basins were doubtful, and on a slab with covalent bonds between like atoms, where their signs can mislead. Hirshfeld's are on another scale, and are usually several times smaller. ", "in_order": [{"state": "the surface before the step", "is": "a minimum", "lengths_Å": {"Ge54–Ge46": 2.44}, "stiff_vibrations_per_cm": [2058, 2155, 2160], "bonded_neighbours_Å": {"Ge46": "Si53 2.38, Ge38 2.44, Ge54 2.44, Ge33 2.46", "Ge54": "H78 1.54, Si43 2.40, Si55 2.46, Ge46 2.44"}, "hirshfeld_charges_e": {"Ge46": -0.01, "Ge54": 0.06}, "gap_eV": {"r²SCAN+rVV10": 1.68, "HSE06-D3(BJ)": 2.07}, "band_edges_from_the_vacuum_eV": {"r²SCAN+rVV10": {"highest_filled": -5.06, "lowest_empty": -3.38}, "HSE06-D3(BJ)": {"highest_filled": -5.26, "lowest_empty": -3.19}}, "dipole_e_Å": 0.01}, {"state": "the arriving gas", "is": "a molecule of HF", "lengths_Å": {"F81–H82": 0.92}, "stiff_vibrations_per_cm": [4055], "bonded_neighbours_Å": {"F81": "H82 0.92", "H82": "F81 0.92"}, "hirshfeld_charges_e": {"F81": -0.22, "H82": 0.22}, "homo_lumo_gap_eV": {"r²SCAN+rVV10": 9.72, "HSE06-D3(BJ)": 10.73}}, {"state": "the path's start", "is": "a minimum", "energy_eV": -0.23, "lengths_Å": {"Ge54–F81": 3.8, "Ge46–H82": 3.1, "F81–H82": 0.93, "Ge54–Ge46": 2.44}, "stiff_vibrations_per_cm": [2064, 2069, 2155, 3810], "bonded_neighbours_Å": {"Ge46": "Si53 2.38, Ge38 2.43, Ge54 2.44, Ge33 2.46", "Ge54": "H78 1.54, Si43 2.40, Si55 2.45, Ge46 2.44", "F81": "H82 0.93", "H82": "F81 0.93"}, "hirshfeld_charges_e": {"Ge46": -0.01, "Ge54": 0.06, "F81": -0.18, "H82": 0.16}, "gap_eV": {"r²SCAN+rVV10": 1.68, "HSE06-D3(BJ)": 2.07}, "dipole_e_Å": -0.03}, {"state": "the saddle", "is": "a saddle", "energy_eV": 1.52, "lengths_Å": {"Ge54–F81": 2.05, "Ge46–H82": 1.85, "F81–H82": 1.11, "Ge54–Ge46": 3.13}, "angles_deg": {"H82–F81–Ge54": 83, "Ge46–Ge54–F81": 65, "F81–H82–Ge46": 165, "Ge54–Ge46–H82": 44}, "imaginary_wavenumber_per_cm": 491, "stiff_vibrations_per_cm": [2019, 2155, 2159], "bonded_neighbours_Å": {"Ge46": "H82 1.85, Si53 2.38, Ge38 2.44, Ge33 2.45", "Ge54": "H78 1.55, F81 2.05, Si43 2.40, Si55 2.44", "F81": "H82 1.11, Ge54 2.05", "H82": "F81 1.11, Ge46 1.85"}, "hirshfeld_charges_e": {"Ge46": -0.05, "Ge54": 0.19, "F81": -0.15, "H82": 0.05}, "gap_eV": {"r²SCAN+rVV10": 1.39, "HSE06-D3(BJ)": 1.79}, "dipole_e_Å": -0.08}, {"state": "the path's end", "is": "a minimum", "energy_eV": 0.46, "lengths_Å": {"Ge54–F81": 1.77, "Ge46–H82": 1.53, "F81–H82": 2.25, "Ge54–Ge46": 3.65}, "stiff_vibrations_per_cm": [2033, 2116, 2152, 2182], "bonded_neighbours_Å": {"Ge46": "H82 1.53, Si53 2.37, Ge33 2.41, Ge38 2.42", "Ge54": "H78 1.55, F81 1.77, Si55 2.43, Si43 2.47", "F81": "Ge54 1.77", "H82": "Ge46 1.53"}, "hirshfeld_charges_e": {"Ge46": 0.04, "Ge54": 0.24, "F81": -0.24, "H82": -0.08}, "gap_eV": {"r²SCAN+rVV10": 1.77, "HSE06-D3(BJ)": 2.17}, "dipole_e_Å": -0.17}]}, "structures": {"about": "Positions in Å of the reacting groups and the atoms that hold them, with the vacuum along +z. The minima and saddles are r²SCAN+rVV10's. The slab is periodic in its plane, so two bonded atoms may be printed a cell apart.", "the path's start": "Ge33 2.73 5.48 12.63; Ge38 -0.02 8.33 12.36; Si43 4.08 9.77 13.85; Ge46 1.29 7.00 13.92; Si53 -0.55 6.06 15.11; Ge54 2.26 8.88 15.13; Si55 0.51 10.59 15.08; H78 2.65 8.53 16.58; F81 2.55 5.40 16.65; H82 1.63 5.54 16.63", "the saddle": "Ge33 2.69 5.47 12.61; Ge38 0.05 8.33 12.44; Si43 4.12 9.83 13.84; Ge46 1.34 6.97 14.00; Si53 -0.54 6.02 15.10; Ge54 2.43 9.48 15.52; Si55 0.37 10.73 15.11; H78 2.96 10.07 16.85; F81 2.64 7.71 16.53; H82 2.24 7.28 15.59", "the path's end": "Ge33 2.73 5.40 12.51; Ge38 0.03 8.35 12.38; Si43 4.06 9.83 13.98; Ge46 1.29 6.84 13.80; Si53 -0.49 6.05 15.15; Ge54 2.40 9.70 15.81; Si55 0.36 10.83 15.14; H78 3.00 10.52 16.97; F81 2.07 8.20 16.69; H82 2.36 7.67 14.52"}, "run_times": ["search for the step's paths with the learned potential PET-MAD and D3(BJ) (82 atoms): 787 s on 16 vCPUs (AMD EPYC).", "starts for a second search with the learned potential PET-MAD and D3(BJ) (82 atoms): 163 s on 8 vCPUs (Intel Xeon).", "searches for saddles and their ends with a learned potential, and not DFT (82 atoms): 25 s on one shared H100.", "single points on a second search's paths with the learned potential PET-MAD and D3(BJ) (82 atoms): 27 s on 4 vCPUs (Intel Xeon).", "search for the lowest product with the learned potential PET-MAD and D3(BJ) (82 atoms): 181 s on 16 vCPUs (AMD EPYC).", "first guesses at the step's saddles with the learned potential PET-MAD and D3(BJ) (82 atoms): 184 s on 16 vCPUs (AMD EPYC).", "relaxations with a learned potential, and not DFT (82 atoms): 10 s on one shared H100.", "checks of the proposed structures with the learned potential PET-MAD and D3(BJ) (82 atoms): 17 s on 8 vCPUs (Intel Xeon).", "single points of a molecule or a capped cluster in HSE06-D3(BJ), ωB97M-V, r²SCAN+rVV10, in a triple-zeta basis, in PySCF, 4 runs (25 to 27 atoms): 239 to 368 s each on 16 vCPUs (AMD EPYC, Intel Xeon).", "single points of a molecule or a capped cluster in HSE06-D3(BJ), ωB97M-V, r²SCAN+rVV10, in a triple-zeta basis, in PySCF (2 atoms): 10 s on 8 vCPUs (AMD EPYC)."]}